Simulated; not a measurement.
{"material": "AlN with Sc on 16.7% of the cation sites, with the dopants in quasi-random arrangement 4, stress-free", "series": ["AlN with 8 Sc on cation sites, in a cell of 48 formula units, stress-free: the dopants' arrangement changes", "AlN with 8 X on cation sites, in a cell of 48 formula units, with the dopants in quasi-random arrangement 4, stress-free: the element X changes", "AlN with n Sc on cation sites, in a cell of 48 formula units, with the dopants in quasi-random arrangement 4, stress-free: the number n changes"], "method": "Plane-wave PAW DFT in our DFT code, with static nuclei, in a neutral periodic cell of 48 formula units, Al40Sc8N48. Structures were searched with the learned potential PET-MAD, which also proposed the steps, and relaxed on r²SCAN+rVV10's forces at the k-point (¼, ¼, ¼). Values in r²SCAN, PBEsol and LDA are each relaxed again in that functional, on its own lattice, and HSE06's are single points on the r²SCAN+rVV10 structures. Energies, gaps and charges are taken on four k-points that include Γ, after a search for lower electronic states, which also tries spin in the main method, and in the others if the gap is narrow. A gap is between the last filled and the first empty level there, a defect's included. The smooth cutoff is centred at 570 eV, or 510 eV in HSE06. The cell's size and c/a are free, and it keeps its hexagonal shape. The cations are in one fixed quasi-random arrangement. Coordinations are Hoppe's effective ones, with their weighted bond lengths. The dopants' and vacancies' sites aren't searched again in the reversed state, so it can differ in energy. Uniform reversal is a climbing elastic band on which the columns of atoms along c are held in step. The atoms are otherwise free. A barrier is its top over the starting state. That top wasn't tested for a second unstable direction, so a lower way may lie beside it. The polarisation is half the charge that a reversal moves along c, by Berry phases. Those phases, and the images' and the reversed state's energies, are at (¼, ¼, ¼). The steepest slope is the field along c at which the band's own path would run downhill throughout. Nothing is relaxed in a field, so it only estimates the intrinsic coercive field. Real films switch by nuclei and moving walls, at lower fields. The free path holds no atoms, and its barrier depends on the cell's size. It was searched with PET-MAD, on which its way between the saddles rests. The other methods have only the saddle that is highest in the main one.", "known_errors": ["The checks against measurements give mean differences, for r²SCAN+rVV10 unless another method is named. Our marks were set beforehand. A value's is in brackets, and changes between compositions or stresses have to be within 50% of their size, with 80% going the right way.", "The polarisation, against the remanent one of AlScN, AlBN, AlYN, AlGdN, GaScN and ZnMgO films: 7% off on 15 values (mark 10%); the changes are 37% off; 6 of 6 go the right way. This met our marks.", "The steepest slope of a uniform reversal's energy against its polarisation, in stress-free cells, against alloy films' coercive fields: 4.0 times as large on 9 values (mark 50%). This missed our marks. In clamped AlScN it's 6 times. Films switch by nuclei and moving walls.", "That slope's relative changes, against those of coercive fields: the changes are 39% off; 12 of 14 go the right way. This met our marks.", "Barriers have no measured values. Other dopants weren't checked, nor the effects of vacancies.", "VASP's r²SCAN+rVV10 differs by 1% on 6 barriers (of 228 meV per formula unit on average).", "In undoped crystals, on 24 barriers (of 409 meV per formula unit on average), the differences from the RPA are 3% for r²SCAN+rVV10, 4% for r²SCAN, 8% for PBEsol, 4% for LDA and 2% for HSE06.", "The free path is searched twice, the second time harder, and the lower sound one is kept. ", "Our DFT code warns that the Berry phases' mesh is coarse, but 2×2×4 k-points changed 7 polarisations by 0.2% at most.", "Another quasi-random arrangement of the dopants changed 12 uniform barriers by 4% on average, and 19 meV per formula unit at most."], "starting_state": {"r²SCAN+rVV10": {"a_A": 3.181, "c_A": 4.994, "c_over_a": 1.57, "mean_u": 0.3873, "least_and_most_buckling_of_a_column_A": [0.48, 0.61], "volume_per_cation_site_A3": 21.89, "by_element": {"Al": {"coordination": 4.0, "bond_A": 1.899, "bader_charge_e": 2.5}, "Sc": {"coordination": 4.0, "bond_A": 2.058, "bader_charge_e": 1.88}, "N": {"coordination": 3.9, "bond_A": 1.916, "bader_charge_e": -2.39}}}, "gap_eV": {"r²SCAN+rVV10": 4.34, "HSE06": 5.24}}, "uniform_reversal": {"by the layered hexagonal structure": {"motion": "Each buckled layer flattens, and buckles the other way.", "barrier_meV_per_formula_unit": {"r²SCAN+rVV10": 141.4, "r²SCAN": 150.4, "PBEsol": 110.1, "LDA": 105.9, "HSE06": 139.4}, "polarisation_uC_per_cm2": {"r²SCAN+rVV10": 123.4, "r²SCAN": 123.5, "PBEsol": 122.3, "LDA": 123.8}, "steepest_slope_as_a_field_there_and_back_MV_per_cm": {"r²SCAN+rVV10": [20.2, 20.6], "r²SCAN": [21.5, 21.7], "PBEsol": [16.6, 16.9], "LDA": [16.5, 16.7]}, "reversed_state's_energy_meV_per_formula_unit": {"r²SCAN+rVV10": -1.5, "r²SCAN": -1.5, "PBEsol": -1.2, "LDA": -1.3}, "r²SCAN+rVV10": {"anions'_mean_travel_against_the_cations_A": 1.126, "effective_charge_of_an_anion_over_that_travel_e": -2.99, "images": {"charge_switched_uC_per_cm2": [0.0, 8.1, 19.0, 34.9, 56.8, 85.7, 126.5, 161.4, 190.3, 212.2, 227.9, 238.8, 246.8], "energy_meV_per_formula_unit": [0.0, 10.3, 38.3, 81.0, 123.0, 141.2, 132.1, 141.2, 122.9, 80.2, 37.3, 8.9, -1.5], "largest_force_left_eV_per_A": 0.06}}, "top": {"r²SCAN+rVV10": {"a_A": 3.33, "c_A": 4.331, "c_over_a": 1.301, "mean_u": 0.5322, "least_and_most_buckling_of_a_column_A": [-0.15, -0.11], "volume_per_cation_site_A3": 20.8, "by_element": {"Al": {"coordination": 4.2, "bond_A": 1.935, "bader_charge_e": 2.52}, "Sc": {"coordination": 4.7, "bond_A": 2.092, "bader_charge_e": 1.88}, "N": {"coordination": 4.2, "bond_A": 1.954, "bader_charge_e": -2.41}}}, "gap_eV": {"r²SCAN+rVV10": 2.68, "HSE06": 3.57}}}}, "lowest_free_path_found": {"search": "PET-MAD relaxed 10 paths, towards 1 reversed state. The one that was kept, by its r²SCAN+rVV10 top, began as the route by the layered hexagonal structure, taken by single columns. It has 22 high summits in PET-MAD, of which r²SCAN+rVV10 refined 2.", "barrier_meV_per_formula_unit": {"r²SCAN+rVV10": 73.2, "r²SCAN": 70.4, "PBEsol": 71.4, "LDA": 73.8, "HSE06": 70.4}, "r²SCAN+rVV10": {"barrier_eV_per_cell": 3.51, "barrier_over_the_lowest_uniform_one": 0.52, "columns_at_the_top": {"under a fifth of the way": 7, "on their way": 1, "over four fifths of the way": 16}}, "top": {"r²SCAN+rVV10": {"a_A": 3.196, "c_A": 5.021, "c_over_a": 1.571, "mean_u": 0.542, "least_and_most_buckling_of_a_column_A": [-0.62, 0.63], "volume_per_cation_site_A3": 22.2, "by_element": {"Al": {"coordination": 3.9, "bond_A": 1.893, "bader_charge_e": 2.5}, "Sc": {"coordination": 4.0, "bond_A": 2.067, "bader_charge_e": 1.89}, "N": {"coordination": 3.8, "bond_A": 1.911, "bader_charge_e": -2.4}}}, "gap_eV": {"r²SCAN+rVV10": 3.69, "HSE06": 4.57}}}, "changes": {"from": "AlN with Sc on 16.7% of the cation sites, stress-free", "the barrier to uniform reversal by the layered hexagonal structure, in meV per formula unit": {"r²SCAN+rVV10": -8.0, "r²SCAN": -8.3, "PBEsol": -5.9, "LDA": -5.8, "HSE06": -7.5, "methods_agree_on_the_sign": "yes"}, "the barrier on the lowest free path found, in meV per formula unit": {"r²SCAN+rVV10": -3.6, "r²SCAN": -3.6, "PBEsol": -2.4, "LDA": -2.6, "HSE06": -3.3, "methods_agree_on_the_sign": "yes"}, "the polarisation that reverses by the layered hexagonal structure, in μC/cm²": {"r²SCAN+rVV10": 0.0, "r²SCAN": 0.0, "PBEsol": 0.0, "LDA": 0.0, "methods_agree_on_the_sign": "too close to tell"}}, "r²SCAN+rVV10_structure_at_the_top_by_the_layered_hexagonal_structure": {"cell_A": [[9.99, 0.0, 0.0], [0.0, 11.536, 0.0], [0.0, 0.0, 8.662]], "fractional_positions": {"Al": "0.9979 0.9992 0.9614; 0.1572 0.2518 0.9577; 0.0018 0.1654 0.2091; 0.1601 0.4171 0.2139; 0.9998 0.9975 0.4652; 0.9962 0.1637 0.7171; 0.1631 0.4200 0.7127; 0.9958 0.5007 0.9622; 0.1626 0.7516 0.9593; 0.0053 0.6672 0.2120; 0.1603 0.9153 0.2181; 0.9987 0.5043 0.4645; 0.1652 0.7497 0.4674; 0.0008 0.6657 0.7145; 0.1639 0.9158 0.7081; 0.3245 0.1700 0.2113; 0.4982 0.4194 0.2215; 0.3304 0.9985 0.4630; 0.4969 0.2532 0.4626; 0.3324 0.1665 0.7141; 0.4978 0.4197 0.7055; 0.5040 0.7478 0.9556; 0.3268 0.6685 0.2154; 0.3295 0.5043 0.4615; 0.4972 0.7444 0.4708; 0.3313 0.6682 0.7116; 0.4991 0.9141 0.7111; 0.6745 0.9971 0.9575; 0.8375 0.2516 0.9596; 0.8377 0.4172 0.2130; 0.8369 0.2548 0.4669; 0.6687 0.1714 0.7108; 0.8360 0.4172 0.7137; 0.6715 0.5005 0.9553; 0.8371 0.7480 0.9613; 0.8430 0.9143 0.2084; 0.6695 0.4962 0.4710; 0.8405 0.7476 0.4655; 0.6701 0.6658 0.7096; 0.8397 0.9121 0.7192", "Sc": "0.1632 0.2499 0.4707; 0.3279 0.9966 0.9652; 0.5003 0.2533 0.9650; 0.3298 0.5038 0.9689; 0.5004 0.9127 0.2182; 0.6728 0.1704 0.2188; 0.6742 0.9981 0.4758; 0.6709 0.6616 0.2195", "N": "0.9999 0.0019 0.2295; 0.1619 0.2516 0.2262; 0.9868 0.1584 0.4856; 0.1638 0.4286 0.4807; 0.0019 0.9991 0.7312; 0.1631 0.2516 0.7304; 0.9976 0.1641 0.9748; 0.1511 0.4127 0.9805; 0.9982 0.5037 0.2296; 0.1656 0.7504 0.2342; 0.0018 0.6660 0.4831; 0.1649 0.9161 0.4781; 0.9989 0.5016 0.7308; 0.1653 0.7510 0.7262; 0.0022 0.6649 0.9772; 0.1512 0.9102 0.9831; 0.3203 0.0058 0.2334; 0.4851 0.2550 0.2342; 0.3421 0.1610 0.4848; 0.4958 0.4205 0.4773; 0.3310 0.9980 0.7238; 0.4988 0.2533 0.7229; 0.3183 0.1730 0.9761; 0.5113 0.4272 0.9849; 0.3273 0.5019 0.2327; 0.4901 0.7389 0.2364; 0.3303 0.6673 0.4834; 0.4908 0.9092 0.4849; 0.3313 0.5012 0.7246; 0.5014 0.7465 0.7249; 0.3319 0.6823 0.9779; 0.5139 0.9106 0.9725; 0.6830 0.9934 0.2297; 0.8505 0.2574 0.2307; 0.6678 0.1815 0.4835; 0.8381 0.4183 0.4842; 0.6695 0.0003 0.7292; 0.8349 0.2525 0.7304; 0.6794 0.1614 0.9739; 0.8329 0.4175 0.9763; 0.6698 0.4850 0.2388; 0.8489 0.7539 0.2291; 0.6709 0.6658 0.4843; 0.8482 0.9066 0.4885; 0.6669 0.4984 0.7221; 0.8356 0.7468 0.7319; 0.6704 0.6647 0.9724; 0.8367 0.9133 0.9730"}}, "run_times": ["one route's r²SCAN+rVV10 relaxations and elastic bands in our DFT code, with starts and steps from PET-MAD (96 atoms): 410 s on 8 vCPUs (AMD EPYC).", "a search for paths with PET-MAD, and its r²SCAN+rVV10 saddles in our DFT code, 2 runs (96 atoms): 6,008 to 6,805 s each on 8 vCPUs (Intel Xeon).", "r²SCAN+rVV10 single points in our DFT code, with a search for lower electronic states and Bader charges (96 atoms): 506 s on 8 vCPUs (AMD EPYC).", "the phases, bands and saddle relaxed again in r²SCAN, in our DFT code, with steps from PET-MAD (96 atoms): 983 s on 8 vCPUs (Intel Xeon).", "r²SCAN single points in our DFT code, with a search for lower electronic states (96 atoms): 223 s on 8 vCPUs (AMD EPYC).", "the phases, bands and saddle relaxed again in PBEsol, in our DFT code, with steps from PET-MAD (96 atoms): 552 s on 8 vCPUs (Intel Xeon).", "PBEsol single points in our DFT code, with a search for lower electronic states (96 atoms): 58 s on 8 vCPUs (AMD EPYC).", "the phases, bands and saddle relaxed again in LDA, in our DFT code, with steps from PET-MAD (96 atoms): 278 s on 8 vCPUs (AMD EPYC).", "LDA single points in our DFT code, with a search for lower electronic states (96 atoms): 81 s on 8 vCPUs (Intel Xeon).", "HSE06 single points in our DFT code, with a search for lower electronic states (96 atoms): 1,683 s on 16 vCPUs (Intel Xeon).", "r²SCAN+rVV10 single points in our DFT code, with a search for lower electronic states and Berry phases (96 atoms): 1,001 s on 8 vCPUs (Intel Xeon).", "r²SCAN single points in our DFT code, with a search for lower electronic states and Berry phases (96 atoms): 814 s on 8 vCPUs (Intel Xeon).", "PBEsol single points in our DFT code, with a search for lower electronic states and Berry phases (96 atoms): 150 s on 8 vCPUs (Intel Xeon).", "LDA single points in our DFT code, with a search for lower electronic states and Berry phases (96 atoms): 192 s on 8 vCPUs (Intel Xeon)."]}